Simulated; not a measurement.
{"formula": "BaLa5Bi6", "space_group": "C2/m", "property": "Bader charges", "method": {"name": "r²SCAN+rVV10, with Bader's analysis of the density", "program": "our DFT code", "known_error": "In our tests on over 100 crystals, our DFT code's and VASP's mean charges of an element differed by 0.01 e in the median, and by about 0.3 e at most, in perchlorates, where our DFT code's match a calculation with all the electrons."}, "notes": ["A Bader charge is not an oxidation state: in a salt it's usually smaller, and in an alloy it also counts how the atoms share the space.", "Our own script averages the atoms' charges, and gives any maximum of the density on a bond between two like atoms of a non-metal or metalloid to those atoms.", "Electrons between the atoms, as in an electride, count as an atom's unless the density has a maximum there.", "The values leave out spin–orbit coupling."], "structure": {"cell": {"a": 8.209, "b": 14.216, "c": 8.201, "beta": 109.54}, "sites": [["Ba", "2a", 0, 0, 0], ["La", "2d", 0, 0.5, 0.5], ["La", "4g", 0, 0.3322, 0], ["La", "4h", 0, 0.1631, 0.5], ["Bi", "4i", 0.2606, 0, 0.7454], ["Bi", "8j", 0.2412, 0.3274, 0.7427]], "relaxed_in": "r²SCAN+rVV10", "starting_structure": "a calculated one from the Alexandria database"}, "values": {"mean_charges_e": {"Ba": 1.25, "La": 1.55, "Bi": -1.5}, "mean_basin_volumes_Å3": {"Ba": 28.6, "La": 25.7, "Bi": 49.0}}, "ground_state": {"method": "r²SCAN+rVV10", "program": "our DFT code", "energy_above_hull_meV_per_atom": 47, "magnetic_order": "none"}, "notes_on_the_results": {"notes": ["The remaining notes are on the crystal's structure and ground state.", "Spin–orbit coupling takes the ground state's density of states at the Fermi level from 0.44 to 0.27 per eV per atom."]}, "run_times": {"this_property": ["Our DFT code, r²SCAN+rVV10 single point with Bader charges (12 atoms, 6×6×6 k-mesh): 29 s on 16 vCPUs (AMD EPYC)."]}}